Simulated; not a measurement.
{"formula": "KPu2Br8", "space_group": "P-1", "property": "magnetic ground state among collinear orders", "method": {"name": "r²SCAN+rVV10", "program": "dft", "known_error": "On compounds of Ce, Yb and the actinides in our tests, it told rightly whether a magnet has a net moment or is an antiferromagnet in 29 of 41, and gave moments to 30 of 43 that have no magnetic order."}, "notes": ["The moments are spins alone, and a site's is that within a sphere whose radius is about 0.4 of its atom's shortest bond.", "A label such as Br2 counts that element's sites, in the structure's order.", "The values with spin–orbit coupling rest on a further run, with no atom moved and the spins started along c. All the others leave it out. A small change in an actinide's spin doesn't show that the coupling matters little.", "The polarisation is averaged over about 0.1 eV.", "A partly filled 5f shell has several states in r²SCAN, and a calculation can end in one that is up to 0.1 eV per atom above the lowest, with another gap and another ranking of the magnetic orders. An order of the 5f electrons can distort a crystal far more here than it really does: in our tests it strained a cubic one by 3.5%.", "The moments on plutonium are the spins alone, without the orbital moment, which opposes the spin and is usually as large or larger. The real moments on plutonium, and their order, may be quite different, or they may vanish.", "r²SCAN+rVV10 can give a metal moments that are too large, or that the real one lacks, and can choose the wrong order."], "caution": "Some of these results are doubtful; see the notes after them.", "structure": {"cell": {"a": 6.854, "b": 7.116, "c": 8.387, "alpha": 73.45, "beta": 82.46, "gamma": 79.1}, "sites": [["K", "1a", 0, 0, 0], ["Pu", "2i", 0.3096, 0.3213, 0.4361], ["Br", "2i", 0.08, 0.7265, 0.3876], ["Br", "2i", 0.1536, 0.3148, 0.1572], ["Br", "2i", 0.3563, 0.935, 0.6882], ["Br", "2i", 0.4088, 0.4137, 0.7259]], "relaxed_in": "r²SCAN+rVV10", "starting_structure": "a calculated one from the Alexandria database"}, "values": {"magnetic_order": "ferromagnetic", "kind_of_order_is_decided_in_this_method": false, "net_moment_μB_per_formula_unit": 9.0, "magnetisation_T": 0.27, "site_moments_μB": {"Pu": 4.38, "Br2": -0.05, "Br4": -0.05, "Br3": -0.04, "Br1": -0.05}, "spin_polarisation_at_fermi_level_percent": 100, "whole_band_gap_of_the_insulating_spin_eV": 2.79, "with_spin_orbit": {"sizes_of_spin_moments_μB": {"Pu": 4.2}, "net_spin_moment_μB_per_formula_unit": 8.72}, "without_it_on_the_same_k_points": {"sizes_of_spin_moments_μB": {"Pu": 4.38}, "net_spin_moment_μB_per_formula_unit": 9.0}, "list_of_orders": [{"order": "parallel spins", "energy_meV_per_magnetic_atom": 0}, {"order": "spins opposed in none of the Pu–Pu pairs at 4.38 Å, none at 4.68 Å, none at 4.72 Å and all at 7.33 Å", "energy_meV_per_magnetic_atom": 0.2}, {"order": "spins opposed in all of the Pu–Pu pairs at 4.38 Å, none at 4.68 Å, all at 4.72 Å and none at 7.33 Å", "energy_meV_per_magnetic_atom": 4.0}, {"order": "spins opposed in none of the Pu–Pu pairs at 4.38 Å, none at 4.68 Å, all at 4.72 Å and none at 7.33 Å", "energy_meV_per_magnetic_atom": 15.7}]}, "ground_state": {"method": "r²SCAN+rVV10", "program": "dft", "energy_above_hull_meV_per_atom": 32}, "notes_on_the_results": {"notes": ["By their coarse meshes of k-points, the list's energies can be several meV off.", "The crystal's relaxation began in space group C2/m with 11 atoms in the primitive cell, and didn't keep that symmetry.", "The magnetic order is undecided, since the lowest states are too close to rank with confidence. One of them has opposed spins and no net moment, and the values are for another.", "This is the lowest state found from 33 collinear starts. The list's distances and energies, per Pu, are from rougher runs with fewer k-points, on one structure close to the final one. The list leaves out further states, from +15.9 up.", "The states in the list of orders may have different fillings of the f orbitals, and much of their differences in energy may not be a coupling of the spins.", "Parallel spins gain 79 meV per Pu by a distortion that changes the crystal's symmetry, to which an opposed order led. Much of that gain may come from another filling of the f orbitals, and not from the atoms' moves.", "The ground state's Fermi level lies about 0.1 eV above a gap of about 0.7 eV, with 1 electron between them for every 11 atoms. It is a half-metal, with its gap in the minority spin. r²SCAN puts the filled 5f levels of plutonium too high and the empty ones too low, which can close a gap, and then makes its magnetic order and spin polarisation unreliable. Such salts are usually insulators, so the real crystal may well have a gap.", "Spin–orbit coupling takes the ground state's density of states at the Fermi level from 0.63 to 0.76 per eV per atom. The coupling's change in the states at the Fermi level is only rough, above all near a band's edge, since its tetrahedra aren't corrected for the bands' curvature."]}}